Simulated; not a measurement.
{"formula": "Mg2Pt3CuSi4", "space_group": "P-4m2", "property": "plasma frequency and Fermi velocity", "method": {"name": "r²SCAN", "program": "The DFT code and BoltzTraP2 26.3.1", "known_error": "In our tests on 28 metals, its plasma frequencies missed the measured ones by 13% in the median and were mostly too high, most of all in the magnets Fe and FeSn, at 1.7 and 2.6 times the measured."}, "notes": ["BoltzTraP2 interpolated the bands from 315 irreducible k-points. The sums over the Fermi surface are at 300 K, without spin–orbit coupling. The plasma frequency is Drude's, unscreened. All electrons are taken to have one mean free path λ, which isn't calculated. Correlations that make electrons heavier are left out."], "structure": {"cell": {"a": 3.859, "c": 10.648}, "sites": [["Mg", "2g", 0, 0.5, 0.2349], ["Pt", "1a", 0, 0, 0], ["Pt", "2g", 0, 0.5, 0.6384], ["Cu", "1b", 0.5, 0.5, 0], ["Si", "1c", 0.5, 0.5, 0.5], ["Si", "1d", 0, 0, 0.5], ["Si", "2g", 0, 0.5, 0.862]], "relaxed_in": "r²SCAN", "starting_structure": "a calculated one from the Alexandria database"}, "values": {"plasma_frequency_eV": 5.55, "rms_fermi_velocity_1e5_m_per_s": 6.66, "resistivity_times_mean_free_path_1e-16_ohm_m2": 11.2, "lowest_plasma_frequency_eV": 5.32, "highest_plasma_frequency_eV": 5.66, "resistivity_times_mean_free_path_along_best_axis_1e-16_ohm_m2": 10.4, "resistivity_times_mean_free_path_along_worst_axis_1e-16_ohm_m2": 13.0}, "ground_state": {"method": "r²SCAN", "program": "dft", "energy_above_hull_meV_per_atom": 98, "magnetic_order": "none"}, "notes_on_the_results": {"notes": ["The plasma frequency is 5.66 eV in the ab plane and 5.32 along c, with a root mean square of 5.55. On their own k-mesh, these sums have 0.42 states per eV and atom at the Fermi level.", "The resistivity times λ is 10.4 × 10⁻¹⁶ Ω m² in the ab plane and 13.0 along c, with a harmonic mean of 11.2."]}, "run_times": {"this_property": ["r²SCAN single point with band energies (10 atoms, 294 k-points, bands at 56 k-points): 26 s on 4 vCPUs (Intel Xeon).", "r²SCAN single point with band energies, 4 runs (10 atoms, 294 k-points): from 8 s (bands at 140 k-points) to 24 s (bands at 320 k-points) on 16 vCPUs, summing to 63 s.", "BoltzTraP2, band interpolation and Boltzmann transport, 3 runs (10 atoms, 7 bands): from 7 s (56 irreducible k-points) to 8 s (315 irreducible k-points) on 4 vCPUs (AMD EPYC), summing to 22 s.", "Together these used 20 vCPU-minutes."]}}